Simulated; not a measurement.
{"material": "P6₃/mmc Zn(0001) on P6₃/mmc CuS(0001)", "family": "joints between two conductors", "design": {"substrate": "CuS", "film": "Zn", "fit": 1}, "method": "One abrupt interface between two stoichiometric slabs in vacuum, at 0 K, with the film strained to the substrate. Indices are on the axes of each space group's standard setting. Each crystal was relaxed beforehand in r²SCAN+rVV10 in VASP. The learned potential PET-MAD ranked its faces and endings, and with D3 chose the arrangement, and but for magnetic metals and some other magnets set the film's thinning and inner displacements and each slab's far face, which DFT holds as they are. r²SCAN+rVV10 in our DFT code (PAW, 480 eV, dipole correction) relaxed up to 6 Å on each side of the interface, and the same atoms of each slab alone, for up to three pairs of endings. The values are those of the pair whose joined cell has the lowest energy in that DFT, once their unlike far faces are allowed for. The joined cells have the same atoms, and what one far face costs more than another is taken from single points of the same method, on slabs as wide as one repeat of the ending, which have those far faces, as the potential relaxed them, under the same top.", "check_against_measurements": {"summary": "The works were compared with published values for 30 pairs. The 6 pairs of solid elements, whose values rest on estimated surface energies, were 0.27 J/m² off (root mean square), but the 24 of a metal on a carbide, nitride or boride, mostly measured as liquid drops and then raised by 28% (the median by which the solid metals' calculated surface energies exceed their liquids' measured surface tensions), were 1.3 J/m² too high on average, and their differences hardly beat predicting none (1.15 against 1.26 J/m²). The work functions of 41 faces, nearly all of elements, were 0.31 eV off, and 0.11 eV too low on average. Works between other compounds, and the distance, are unchecked. About a fifth of the library was added after this comparison: most of its magnets, ordered alloys and semimetals, every crystal of over 24 atoms, and those with Pr, Nd or a noble gas.", "properties": {"work of separation": {"bar": "missed, with an error in a change of 1.18 J/m², against a bar of 0.45 and 1.44 for predicting no change", "least_change_taken_as_resolved": "1.45 J/m²"}, "contact potential": {"bar": "missed, with an error in a change of 0.41 eV, against a bar of 0.30 and 0.82 for predicting no change", "least_change_taken_as_resolved": "0.45 eV"}}}, "warnings": ["Nothing tests how far the two crystals would react in time, or whether this interface could be grown. Other faces, endings or oxygen contents can give very different values."], "caution": "Some of these results are doubtful; see the notes after them.", "substrate": {"formula": "CuS", "space_group": "P6_3/mmc", "lattice_lengths_A": [3.755, 3.755, 16.253], "face": "(0001)", "cells_in_the_ending": 1, "outer_planes_before_relaxing": "CuS, Cu at 2.3 Å", "on_the_relaxed_bare_face": "each element's outermost atom lies at a depth of 0.0 Å for S and 0.0 Å for Cu", "bare_work_function_eV": 5.64}, "film": {"formula": "Zn", "space_group": "P6_3/mmc", "lattice_lengths_A": [2.628, 2.628, 4.727], "face": "(0001)", "cells_in_the_ending": 1, "outer_planes_before_relaxing": "Zn, Zn at 2.4 Å", "note": "The lattice lengths are the unstrained crystal's, and the bare levels the strained film's.", "bare_work_function_eV": 4.24}, "fit": "9 cells of Zn(0001) on 4 of CuS(0001), with [1-210] along [11-20], in 48.8 Å² and 93 atoms; the film is strained by −4.7% and −4.7% in the plane and +10.0% along its normal", "values": {"work_of_separation_J_per_m2": 1.05, "shortest_distance_across_A": 2.43, "contact_potential_eV": -1.4}, "standard_errors": {}, "definitions": {"work_of_separation_J_per_m2": "The energy to part the interface into two relaxed slabs, with the film still strained.", "shortest_distance_across_A": "The shortest distance between an atom of the substrate and one of the film.", "contact_potential_eV": "The film's work function less the substrate's, on the bare faces that join."}, "search": ["the learned potential PET-MAD, with D3's dispersion, relaxed 32 placings of 2 pairs of endings, and has a work of separation of 1.48 J/m² for this one", "CuS ends, before relaxing and in one cell of its face, in CuS, Cu at 2.3 Å", "Zn ends, before relaxing and in one cell of its face, in Zn, Zn at 2.4 Å"], "other_endings": ["in the same DFT with CuS ending in Cu, S at 0.7 Å, S at 2.8 Å, which ranks 0.46 J/m² behind: contact potential +0.49 eV and work of separation 1.17 J/m², with a bare work function of 3.74 eV for CuS and Zn–Cu nearest across (its joined cell's furthest atom, of Zn, moved 0.58 Å)"], "bonding": "shortest distance across 2.43 Å (Zn–S, the film's atom first); contacts within 1.17 times their covalent radii and 0.7 Å of both atoms' shortest: Zn–S 6.1 per nm² at 2.43 Å, Zn–Cu 32.8 per nm² at 2.58–2.96 Å", "structure": {"cell_A": [[7.51, 0.0, 0.0], [-3.755, 6.504, 0.0], [0.0, 0.0, 40.32]], "symbols": "Cu S S Cu Cu S Cu S S Cu Cu S Cu S S Cu Cu S Cu S S Cu Cu S Cu S S Cu Cu S Cu S S Cu Cu S Cu S S Cu Cu S Cu S S Cu Cu S Zn Zn Zn Zn Zn Zn Zn Zn Zn Zn Zn Zn Zn Zn Zn Zn Zn Zn Zn Zn Zn Zn Zn Zn Zn Zn Zn Zn Zn Zn Zn Zn Zn Zn Zn Zn Zn Zn Zn Zn Zn Zn Zn Zn Zn", "substrate_atoms": 48, "positions_from_the_learned_potential_A": [[-0.03, 2.16, 6.79], [3.73, 6.49, 6.99], [7.49, 0.0, 9.18], [1.85, 1.08, 9.86], [0.0, 2.17, 12.17], [1.88, 1.08, 12.17], [1.88, 1.08, 14.5], [0.0, 0.0, 15.19], [7.51, 0.0, 17.29], [-0.0, 2.18, 17.94], [1.89, 1.1, 21.04], [-0.0, 2.08, 20.19], [-1.9, 5.41, 6.79], [5.61, 3.24, 6.99], [5.61, 3.25, 9.18], [-0.02, 4.34, 9.86], [-1.88, 5.42, 12.17], [0.0, 4.34, 12.17], [0.0, 4.34, 14.5], [-1.88, 3.25, 15.19], [5.62, 3.25, 17.3], [-1.88, 5.42, 17.93], [0.01, 4.34, 20.36], [-1.95, 5.47, 20.19], [3.73, 2.16, 6.79], [-0.02, 6.49, 6.99], [3.73, 0.0, 9.18], [5.61, 1.08, 9.86], [3.76, 2.17, 12.17], [5.63, 1.08, 12.17], [5.63, 1.08, 14.5], [3.76, 0.0, 15.19], [3.75, 0.01, 17.3], [3.75, 2.17, 18.03], [5.61, 1.09, 21.05], [3.75, 2.17, 20.33], [1.85, 5.41, 6.79], [1.85, 3.24, 6.99], [1.85, 3.25, 9.18], [3.73, 4.34, 9.86], [1.88, 5.42, 12.17], [3.76, 4.34, 12.17], [3.76, 4.34, 14.5], [1.88, 3.25, 15.19], [1.89, 3.25, 17.3], [1.87, 5.42, 17.94], [3.77, 4.32, 21.04], [1.96, 5.47, 20.2], [0.01, 2.89, 33.53], [0.01, 4.33, 30.93], [0.01, 2.89, 28.34], [-0.0, 4.34, 25.6], [0.0, 2.8, 22.5], [1.26, 5.06, 33.53], [1.26, 6.5, 30.93], [1.26, 5.06, 28.34], [4.98, 0.01, 25.87], [1.33, 5.1, 22.5], [6.27, 0.72, 33.53], [-1.24, 2.17, 30.93], [6.27, 0.72, 28.34], [6.23, 2.18, 25.87], [6.23, 0.74, 23.53], [2.51, 2.89, 33.53], [2.52, 4.33, 30.93], [2.51, 2.89, 28.34], [2.5, 4.31, 25.89], [2.47, 2.92, 22.86], [3.76, 5.06, 33.53], [-3.74, 6.5, 30.93], [3.76, 5.06, 28.34], [3.75, 6.5, 25.73], [3.75, 5.02, 23.53], [1.26, 0.72, 33.53], [1.26, 2.17, 30.93], [1.26, 0.72, 28.34], [1.27, 2.18, 25.88], [1.3, 0.74, 23.54], [5.02, 2.89, 33.53], [-2.49, 4.33, 30.93], [5.01, 2.89, 28.34], [5.0, 4.31, 25.87], [5.05, 2.92, 22.89], [-1.24, 5.06, 33.53], [-1.24, 6.5, 30.93], [-1.24, 5.06, 28.34], [2.52, 0.01, 25.9], [-1.33, 5.11, 22.5], [3.76, 0.72, 33.53], [3.77, 2.17, 30.93], [3.76, 0.72, 28.34], [3.74, 2.17, 25.08], [3.76, 0.68, 22.86]], "relaxed_positions_A": [[-0.03, 2.16, 6.79], [3.73, 6.49, 6.99], [7.49, 0.0, 9.18], [1.85, 1.08, 9.86], [0.0, 2.17, 12.17], [1.88, 1.08, 12.17], [1.88, 1.08, 14.5], [0.0, 0.0, 15.19], [7.51, -0.0, 17.28], [-0.0, 2.17, 17.95], [1.91, 1.1, 21.02], [0.0, 2.08, 20.2], [-1.9, 5.41, 6.79], [5.61, 3.24, 6.99], [5.61, 3.25, 9.18], [-0.02, 4.34, 9.86], [-1.88, 5.42, 12.17], [0.0, 4.34, 12.17], [0.0, 4.34, 14.5], [-1.88, 3.25, 15.19], [5.63, 3.25, 17.3], [-1.87, 5.42, 17.95], [0.0, 4.34, 20.27], [-1.95, 5.46, 20.2], [3.73, 2.16, 6.79], [-0.02, 6.49, 6.99], [3.73, 0.0, 9.18], [5.61, 1.08, 9.86], [3.76, 2.17, 12.17], [5.63, 1.08, 12.17], [5.63, 1.08, 14.5], [3.76, 0.0, 15.19], [3.76, 0.0, 17.3], [3.75, 2.17, 18.02], [5.61, 1.1, 21.03], [3.76, 2.16, 20.31], [1.85, 5.41, 6.79], [1.85, 3.24, 6.99], [1.85, 3.25, 9.18], [3.73, 4.34, 9.86], [1.88, 5.42, 12.17], [3.76, 4.34, 12.17], [3.76, 4.34, 14.5], [1.88, 3.25, 15.19], [1.88, 3.25, 17.3], [1.87, 5.42, 17.95], [3.76, 4.3, 21.02], [1.96, 5.46, 20.21], [0.03, 2.88, 33.59], [0.03, 4.32, 30.99], [0.03, 2.88, 28.4], [-0.0, 4.34, 25.79], [-0.0, 2.82, 22.52], [1.28, 5.05, 33.59], [1.29, 6.49, 30.99], [1.28, 5.05, 28.4], [4.98, 0.01, 25.91], [1.31, 5.1, 22.52], [6.29, 0.71, 33.59], [-1.22, 2.15, 30.99], [6.29, 0.71, 28.4], [6.24, 2.18, 25.9], [6.23, 0.74, 23.52], [2.53, 2.88, 33.59], [2.54, 4.32, 30.99], [2.53, 2.88, 28.4], [2.5, 4.31, 25.88], [2.46, 2.92, 22.94], [3.78, 5.05, 33.59], [-3.72, 6.49, 30.99], [3.78, 5.05, 28.4], [3.75, 6.5, 25.74], [3.75, 5.04, 23.5], [1.28, 0.71, 33.59], [1.29, 2.15, 30.99], [1.28, 0.71, 28.4], [1.27, 2.18, 25.88], [1.27, 0.74, 23.5], [5.04, 2.88, 33.59], [-2.47, 4.32, 30.99], [5.03, 2.88, 28.4], [5.0, 4.31, 25.89], [5.05, 2.92, 22.93], [-1.22, 5.05, 33.59], [-1.22, 6.49, 30.99], [-1.22, 5.05, 28.4], [2.52, 0.01, 25.9], [-1.32, 5.1, 22.52], [3.78, 0.71, 33.59], [3.79, 2.15, 30.99], [3.78, 0.71, 28.4], [3.75, 2.16, 25.16], [3.75, 0.68, 22.92]], "largest_force_eV_per_A": 0.036}, "notes_on_the_results": {"warnings": ["The comparison with measurements ranked the pairs of endings by their works of separation less the learned potential's costs of cutting their faces, and wasn't repeated with this ranking."]}, "run_times": ["structure search with the learned potential PET-MAD and D3 (93 atoms): 160 s on 16 vCPUs (AMD EPYC).", "r²SCAN+rVV10 relaxation of a slab in our DFT code, 5 runs (45 to 93 atoms): 59 to 438 s each on 16 vCPUs (AMD EPYC).", "r²SCAN+rVV10 single point of a slab in our DFT code, 5 runs (45 to 93 atoms): 43 to 236 s each on 16 vCPUs (AMD EPYC).", "r²SCAN+rVV10 single points of two or three slabs that differ in their far faces, for the ranking, in our DFT code (12 to 24 atoms): 168 s on 16 vCPUs (Intel Xeon)."]}